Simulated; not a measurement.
{"material": "amorphous SiO₂/largely crystalline HfO₂ with an oxide layer of 75% Zr and 25% Sc", "family": "dipole layers between amorphous silica and largely crystalline hafnia", "design": {"dopant": "Zr", "codopant": "Sc", "share": 25}, "added_cations_1e14_per_cm2": {"Sc": 1.81, "Zr": 5.44}, "method": "Learned potentials made this structure. NEP89 quenched the two films, and PET-MAD relaxed them, and then, with every mass set to 25 u, melted the middle of the stack at 5000 K, held it at 3200 K for 4.5 ps, cooled it to 1400 K in 9 ps and then to 100 K, and relaxed it. r²SCAN at 500 eV (PAW, Γ point, dipole correction) then relaxed it for up to 12 steps, towards 0.12 eV/Å. Atoms tagged 0 stayed where the potentials put them, and those tagged 2 moved as one body. The undoped stacks' and crystalline oxides' values were calculated beforehand in the DFT code, with the same PAW files. A threshold shift is the vacuum step of a blank, which is the same stack with a layer of HfO₂, less this stack's.", "check_against_measurements": "This method missed its check: for six elements, differences between mean shifts were 0.32 V off, where 0.25 was allowed and predicting no change gives 0.44. That supports a large change's direction, and not its size. The other quantities are unchecked. Measured with Sc alone, in other stacks: −0.05 V for a whole film of its oxide, with fixed charge taken out (Adachi et al., ECS Transactions 11(4), 157, 2007). No measured shift was compared for Zr.", "limits": "There is no silicon channel, gate metal or fixed charge, and the layer was put at the interface by hand. The potentials have no explicit long-range electrostatics. PET-MAD's energies favour large dipoles more than r²SCAN's do, so it probably exaggerates differences between layers. The slab's free faces can set its gap. The melt's height is fixed by an assumed volume for each oxide, which the added thickness mostly repeats.", "note": "This is one small glass. Its step scatters from glass to glass by 0.6 to 1.2 V, depending on the layer, so only the mean of many is a prediction. A state's shares are as the DFT code divides it among the atoms, and another division would give other shares.", "zero_of_the_shifts": "The blank only adds HfO₂ to HfO₂, which should shift nothing, yet its vacuum step lies 0.26 ± 0.05 V from that of the stack with no layer, for an unknown cause. So the zero of these shifts is unsure by about that much, and those from the blank were mostly more negative than the measured ones. This layer's mean shift is negative from the blank and positive from the stack with no layer, so the calculation doesn't show which way it moves a threshold.", "threshold_shift_of_all_cells_V": {"mean": -0.095, "standard_error": 0.066, "cells": 127, "mean_from_the_stack_with_no_layer": 0.167}, "r2SCAN": {"vacuum_step_hafnia_less_silica_eV": -1.351, "slab_gap_eV": 4.123, "highest_filled_state_shares": {"O": 0.94, "Si": 0.0, "Hf": 0.04, "Zr": 0.01, "Sc": 0.0}, "lowest_empty_state_shares": {"O": 0.37, "Si": 0.0, "Hf": 0.42, "Zr": 0.19, "Sc": 0.02}, "threshold_shift_V": 0.4, "largest_force_left_eV_per_angstrom": 0.681, "dopants": {"Sc": {"effective_coordination_number": 4.97, "oxygen_bond_angstrom": 2.045, "share_of_its_oxygens_on_Si": 0.18, "share_of_its_oxygens_on_Hf": 0.82}, "Zr": {"effective_coordination_number": 5.18, "oxygen_bond_angstrom": 2.072, "share_of_its_oxygens_on_Si": 0.3, "share_of_its_oxygens_on_Hf": 0.67}}, "Si_O_Si_bridges": 43, "oxygens_on_one_Si": 10, "O_O_bonds": 0}, "structure_from_the_learned_potentials": {"cell_angstrom": [10.5, 10.5, 29.0], "elements": "O O O O Si O O Si O O O Si O O Si O O Si O O O O O O O O O O Si O Si O Si O O Si O Si O O O O Si O Si O O Si O O Si Si Si O O Si O O O O O Si Si O Si Si O Si Si Si O O O O O O O O O O Hf Hf Hf Hf Hf O Hf O O Hf Hf O O O O O O O O Hf O O O Hf Hf O Hf O O Hf Hf O Hf O O Hf O O O O O O Hf O O Hf Hf Hf O O Hf Hf Hf O Hf O O O O O O O O O O Zr Zr O O O O O O Zr O O O O Zr Sc O Sc Zr O O Zr O", "tags": "01000010101100001000110010110110011101110110101010101000111111100011011021212121222121112212122222112212122111122221211112211211211122221111122111111111111111111111111", "positions_angstrom": [[1.927, 1.31, 7.629], [6.592, 6.506, 12.305], [3.949, 4.829, 5.858], [0.362, 1.265, 5.508], [1.901, 1.433, 5.996], [4.692, 8.739, 5.374], [2.476, 7.941, 13.972], [2.369, 4.428, 5.988], [9.267, 0.404, 12.066], [0.579, 6.617, 7.432], [0.603, 6.263, 11.989], [3.85, 8.716, 13.592], [9.398, 4.539, 7.209], [5.057, 4.369, 8.058], [8.849, 8.543, 6.053], [2.846, 0.21, 5.482], [9.075, 7.788, 13.645], [0.757, 1.27, 8.745], [10.086, 7.746, 5.332], [2.122, 8.178, 5.853], [0.463, 1.054, 17.652], [8.725, 5.303, 11.388], [7.41, 8.107, 5.42], [7.438, 3.297, 8.434], [5.228, 2.605, 9.803], [5.612, 6.641, 6.667], [4.797, 7.956, 9.6], [2.305, 8.04, 10.176], [5.364, 5.053, 6.628], [0.224, 3.746, 11.852], [4.073, 2.807, 12.607], [6.166, 9.104, 7.492], [8.04, 3.655, 6.957], [2.814, 3.22, 11.627], [0.121, 5.11, 9.551], [8.75, 8.268, 9.237], [9.86, 1.13, 7.941], [0.224, 0.12, 12.675], [4.646, 1.402, 11.988], [0.954, 2.402, 9.842], [2.357, 2.89, 5.434], [8.35, 9.74, 9.791], [7.345, 6.011, 10.954], [6.804, 4.389, 6.146], [1.322, 2.672, 11.403], [1.598, 4.3, 7.443], [7.108, 9.384, 12.098], [5.981, 8.136, 6.184], [7.064, 1.205, 10.925], [1.528, 5.65, 5.233], [5.481, 1.232, 10.59], [9.491, 1.085, 6.354], [6.07, 3.799, 9.165], [8.904, 10.156, 5.902], [3.611, 9.394, 7.68], [0.962, 7.053, 5.914], [5.165, 4.021, 12.55], [10.241, 7.997, 9.818], [7.742, 7.182, 9.876], [0.979, 10.344, 9.548], [6.405, 4.964, 10.199], [7.964, 10.412, 11.224], [3.761, 7.767, 10.852], [8.875, 8.168, 7.628], [4.966, 9.235, 8.571], [0.256, 5.11, 7.947], [3.774, 6.387, 11.718], [10.297, 5.137, 11.146], [3.306, 9.262, 6.08], [0.975, 8.915, 10.264], [5.112, 0.009, 9.583], [8.444, 2.309, 6.134], [2.581, 6.609, 23.705], [1.577, 4.201, 17.143], [2.577, 1.36, 23.708], [7.625, 9.486, 15.07], [6.078, 9.049, 23.764], [5.688, 0.054, 20.122], [4.326, 1.399, 21.754], [2.191, 2.748, 19.556], [9.579, 5.238, 22.234], [4.329, 2.652, 23.338], [0.83, 7.901, 23.335], [2.189, 6.896, 16.403], [7.828, 7.902, 23.335], [1.078, 6.587, 18.13], [1.19, 7.57, 19.832], [7.744, 10.434, 18.493], [7.828, 1.402, 21.753], [0.829, 2.651, 23.336], [0.914, 4.261, 19.026], [2.579, 9.05, 23.767], [3.018, 5.472, 15.046], [0.83, 4.123, 21.947], [0.825, 1.4, 21.752], [2.579, 3.8, 23.765], [9.578, 6.606, 23.706], [7.826, 6.651, 21.751], [7.963, 2.177, 17.388], [4.74, 9.362, 18.933], [6.077, 6.608, 23.705], [9.579, 3.797, 23.759], [4.24, 3.217, 17.801], [2.581, 10.488, 22.239], [9.347, 9.212, 18.654], [6.078, 1.359, 23.708], [6.079, 5.238, 22.234], [7.157, 5.128, 17.906], [0.388, 7.012, 15.395], [7.979, 6.339, 19.533], [0.938, 1.038, 19.561], [7.828, 9.374, 21.948], [6.079, 10.488, 22.238], [9.579, 9.046, 23.759], [6.079, 3.8, 23.762], [8.167, 1.763, 19.419], [4.327, 6.649, 21.748], [6.073, 5.429, 20.186], [3.97, 0.571, 18.123], [2.496, 1.5, 15.99], [9.597, 5.221, 19.954], [4.328, 4.122, 21.948], [4.328, 7.9, 23.336], [2.735, 0.293, 20.208], [9.544, 0.255, 20.132], [7.829, 2.652, 23.336], [6.081, 6.459, 16.873], [3.149, 3.544, 16.076], [4.329, 9.372, 21.949], [3.251, 8.058, 19.654], [6.241, 3.309, 17.315], [4.317, 6.305, 19.585], [9.58, 10.488, 22.236], [0.833, 9.374, 21.949], [2.579, 5.237, 22.235], [7.828, 4.124, 21.946], [5.851, 7.575, 18.889], [4.994, 7.592, 14.081], [5.457, 4.702, 15.952], [9.545, 7.773, 20.0], [10.004, 2.723, 19.428], [9.579, 1.356, 23.708], [0.828, 6.649, 21.751], [2.426, 5.448, 20.064], [2.411, 8.932, 16.539], [7.052, 8.107, 13.576], [1.102, 10.45, 16.186], [6.242, 2.577, 19.316], [4.003, 6.405, 17.504], [0.75, 9.221, 11.906], [4.133, 10.076, 14.321], [4.001, 8.921, 11.981], [0.374, 10.176, 14.213], [4.167, 1.867, 19.594], [9.759, 9.453, 16.676], [3.585, 2.954, 14.142], [5.822, 1.615, 16.066], [0.865, 9.353, 19.011], [4.449, 5.62, 13.425], [8.992, 7.804, 15.809], [1.197, 1.328, 12.297], [4.206, 0.371, 16.08], [0.539, 7.579, 13.407], [8.268, 7.522, 17.801], [5.603, 9.513, 17.006], [7.224, 0.221, 16.546], [7.226, 6.861, 15.339]]}, "structure_after_r2SCAN": {"cell_angstrom": [10.5, 10.5, 29.0], "elements": "O O O O Si O O Si O O O Si O O Si O O Si O O O O O O O O O O Si O Si O Si O O Si O Si O O O O Si O Si O O Si O O Si Si Si O O Si O O O O O Si Si O Si Si O Si Si Si O O O O O O O O O O Hf Hf Hf Hf Hf O Hf O O Hf Hf O O O O O O O O Hf O O O Hf Hf O Hf O O Hf Hf O Hf O O Hf O O O O O O Hf O O Hf Hf Hf O O Hf Hf Hf O Hf O O O O O O O O O O Zr Zr O O O O O O Zr O O O O Zr Sc O Sc Zr O O Zr O", "tags": "01000010101100001000110010110110011101110110101010101000111111100011011021212121222121112212122222112212122111122221211112211211211122221111122111111111111111111111111", "positions_angstrom": [[1.927, 1.31, 7.629], [6.578, 6.54, 12.3], [3.949, 4.829, 5.858], [0.362, 1.265, 5.508], [1.901, 1.433, 5.996], [4.692, 8.739, 5.374], [2.44, 7.768, 13.961], [2.369, 4.428, 5.988], [9.266, 0.343, 11.98], [0.579, 6.617, 7.432], [0.635, 6.263, 11.85], [3.717, 8.72, 13.573], [9.398, 4.539, 7.209], [5.057, 4.369, 8.058], [8.849, 8.543, 6.053], [2.846, 0.21, 5.482], [9.084, 7.956, 13.497], [0.757, 1.27, 8.745], [10.086, 7.746, 5.332], [2.122, 8.178, 5.853], [-0.15, 1.038, 17.342], [8.712, 5.32, 11.418], [7.41, 8.107, 5.42], [7.438, 3.297, 8.434], [5.214, 2.635, 9.804], [5.612, 6.641, 6.667], [4.838, 7.969, 9.6], [2.344, 8.0, 10.087], [5.364, 5.053, 6.628], [0.21, 3.748, 11.858], [4.04, 2.688, 12.584], [6.166, 9.104, 7.492], [8.04, 3.655, 6.957], [2.804, 3.164, 11.616], [0.073, 5.066, 9.532], [8.774, 8.285, 9.22], [9.86, 1.13, 7.941], [0.23, 0.078, 12.586], [4.684, 1.331, 11.938], [0.915, 2.404, 9.839], [2.357, 2.89, 5.434], [8.426, 9.808, 9.644], [7.343, 6.044, 10.956], [6.804, 4.389, 6.146], [1.298, 2.666, 11.393], [1.598, 4.3, 7.443], [7.019, 9.386, 11.753], [5.981, 8.136, 6.184], [7.115, 1.285, 10.819], [1.528, 5.65, 5.233], [5.514, 1.246, 10.536], [9.491, 1.085, 6.354], [6.075, 3.814, 9.166], [8.904, 10.156, 5.902], [3.611, 9.394, 7.68], [0.962, 7.053, 5.914], [5.089, 3.916, 12.661], [10.264, 7.997, 9.785], [7.77, 7.211, 9.887], [1.019, 10.336, 9.497], [6.421, 4.976, 10.204], [7.978, 10.454, 11.062], [3.781, 7.734, 10.83], [8.875, 8.168, 7.628], [4.966, 9.235, 8.571], [0.256, 5.11, 7.947], [3.87, 6.378, 11.683], [10.27, 5.119, 11.12], [3.306, 9.262, 6.08], [1.031, 8.894, 10.176], [5.135, 0.037, 9.53], [8.444, 2.309, 6.134], [2.389, 6.94, 23.289], [1.226, 4.558, 16.774], [2.385, 1.691, 23.292], [7.441, 9.933, 14.581], [5.886, 9.38, 23.348], [5.405, 0.38, 19.647], [4.134, 1.73, 21.338], [2.017, 3.053, 19.036], [9.387, 5.569, 21.818], [4.137, 2.984, 22.922], [0.638, 8.232, 22.919], [2.096, 6.848, 16.094], [7.636, 8.233, 22.919], [0.808, 6.782, 17.821], [0.987, 7.892, 19.429], [7.575, 10.803, 18.05], [7.636, 1.733, 21.337], [0.637, 2.982, 22.92], [0.691, 4.624, 18.698], [2.387, 9.381, 23.351], [2.989, 5.308, 14.695], [0.638, 4.454, 21.531], [0.633, 1.732, 21.336], [2.387, 4.132, 23.349], [9.386, 6.937, 23.29], [7.634, 6.983, 21.335], [7.802, 2.624, 16.974], [4.431, 9.709, 18.445], [5.885, 6.94, 23.29], [9.387, 4.128, 23.343], [4.032, 3.475, 17.114], [2.389, 10.819, 21.823], [9.183, 9.605, 18.233], [5.886, 1.691, 23.292], [5.887, 5.569, 21.819], [6.932, 5.496, 17.546], [0.313, 6.742, 15.078], [7.777, 6.683, 19.175], [0.728, 1.38, 19.137], [7.636, 9.706, 21.532], [5.887, 10.82, 21.822], [9.387, 9.377, 23.343], [5.887, 4.131, 23.346], [7.981, 2.116, 18.924], [4.135, 6.981, 21.333], [5.893, 5.787, 19.791], [3.743, 0.92, 17.624], [2.014, 1.612, 15.862], [9.391, 5.566, 19.589], [4.136, 4.454, 21.532], [4.136, 8.231, 22.92], [2.555, 0.607, 19.764], [9.354, 0.604, 19.754], [7.637, 2.984, 22.92], [5.977, 6.93, 16.524], [2.615, 3.568, 15.736], [4.137, 9.704, 21.533], [3.034, 8.349, 19.248], [6.074, 3.703, 16.772], [4.136, 6.634, 19.194], [9.388, 10.819, 21.82], [0.641, 9.705, 21.533], [2.387, 5.569, 21.819], [7.636, 4.456, 21.531], [5.583, 7.954, 18.467], [5.0, 7.822, 14.149], [5.611, 5.184, 15.361], [9.366, 8.162, 19.592], [9.848, 3.063, 19.008], [9.387, 1.687, 23.292], [0.636, 6.98, 21.335], [2.272, 5.741, 19.681], [2.215, 8.809, 16.425], [7.054, 8.34, 13.417], [0.962, 10.362, 16.078], [6.004, 2.906, 18.804], [3.896, 6.512, 17.137], [0.83, 9.231, 11.799], [3.54, 10.16, 14.217], [3.919, 8.904, 11.967], [0.412, 10.06, 14.086], [4.012, 2.157, 19.144], [9.669, 9.339, 16.285], [3.519, 2.52, 14.112], [5.782, 2.004, 15.54], [0.741, 9.669, 18.58], [4.696, 5.654, 13.434], [9.076, 7.582, 15.66], [1.156, 1.336, 12.286], [4.025, 0.947, 15.548], [0.511, 7.591, 13.231], [7.977, 7.831, 17.485], [5.418, 9.909, 16.55], [7.029, 0.564, 16.092], [7.29, 7.101, 15.075]]}, "run_times": ["melt and quench of 2 cells with the learned potential PET-MAD, 64 runs (167 atoms): 2,352 to 5,204 s each on 4 vCPUs (AMD EPYC, Intel Xeon).", "r²SCAN relaxation, 128 runs (167 atoms): 99 to 1,208 s each on 16 vCPUs (AMD EPYC, Intel Xeon).", "HSE06 single point, 4 runs (167 atoms): 460 to 646 s each on 16 vCPUs (AMD EPYC)."]}